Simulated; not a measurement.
{"film": "amorphous InGaZnO₄", "defect": "one F in place of an O", "series": "F atoms in place of O in amorphous InGaZnO₄, from site to site", "method": "Plane-wave PAW DFT in our DFT code, at the one k-point (¼, ¼, ¼) and at the film's own fixed lattice. r²SCAN found the structures, with the middle of a smooth cutoff at 330 eV in the searches and then at 540 eV. HSE06, DD-PBE0 and HISS are single points at those structures, at 510 eV. DD-PBE0 has 1/ε∞ = 0.276 of exact exchange, by the film's calculated ε∞, and HISS is a double range-separated hybrid. An even number of electrons was relaxed without spin, and then tested for a lower magnetic state in r²SCAN, but not in the hybrids. \"HSE06, relaxed\" is no single point, but has each structure converged again in HSE06. At each charge DFT relaxed starting structures about the site. Where a first round of those gave a form of the wanted sort, with an even number of electrons, a learned potential proposed more. The lowest form of that sort was taken, which needn't be the lowest in the cell. Where hops were searched, it then settled, step by step, into any lower minimum that it reaches with its charge kept, either over less than 0.2 eV or, if that minimum is no hop away, by a way no higher than its lowest hop. The film wasn't annealed about it. At +1 it's the ion F⁻ at the chosen O's site, or within 2.5 Å of it. At −1, r²SCAN searched for a form that traps two further electrons on metals, of which one lies within 4.2 Å of that site or of the ion. Where there is none, or the level (+1/−1) lies over the conduction edge, it's a shallow donor as far as this search shows, and any such trap is at most metastable. Its starts had the ion at or beside its site, so that form and level are for an ion that has had no time to diffuse away. Parting into a neutral vacancy and a distant ion is often lower, and is estimated apart, where both were calculated. That adds the vacancy's formation energy to that of the added ion that is its cell's lowest in r²SCAN, with no interaction or barrier. Charge 0 wasn't searched, since all three traps of one electron that we tested gave it to the band in a larger cell. A formation energy has the Fermi level at the same method's conduction edge, counts F from ½F₂ and O from ½O₂ at rest, and has Kumagai and Oba's correction for a charge's images. A level (q/q′) is the Fermi level at which those charges' lowest forms tie. Unless they say otherwise, levels are counted from the same method's conduction edge in the perfect cell, with its atoms at rest, so a positive one is in the band. The valence edge is that cell's highest filled level, and a level under it means that the holes would rather be in the band. Two charges' forms may lie at different places, and what is calculated from both then includes the energy of that move. The edges are from a 2×2×2 mesh through Γ. Electrons that spread over more than a quarter of the atoms are the band's, and give no value. Atoms' charges and spins, lengths and harmonic wavenumbers are r²SCAN's, the last with all but the defect's own atoms held. A free energy adds the ideal gases, those atoms' modes and an O₂'s spin states, less the chosen O's three modes for each O of the film that those atoms include or replace, and no other change in the film's vibrations or edges. To see whether the glass itself had relaxed, each of r²SCAN's forms was undone and relaxed, which can miss a gain. A form one hop away wasn't, and may include one. It's the end of a hop that was recorded, and others may end lower. In, Ga and Zn count as bonded to O, F or N within 2.65, 2.35 and 2.5 Å, and to Cl within 0.35 more. Two anions are bonded within 2.1 Å, or 2.3 with Cl. A metal's count of O leaves out an added O₂. Its bond to O is broken or made if it passes that length by 0.15 Å on both sides. Coordinates are in Å from the middle of the defect's anions, or from the O that has most of a lone hole, as are a form's distances to the chosen site and to other forms. The film's change leaves out any atom that is added or taken out, with its bonds.", "film's_making": "The film is modelled by 8 cubic, periodic and stoichiometric cells of 168 atoms, with no surface and no hydrogen of their own. A learned potential cooled each from a melt, at 10 K/ps from 1,900 to 700 K, at no pressure. r²SCAN relaxed the cells to zero pressure, though a cube keeps a shear stress of about 1 GPa, and aged them: it put a vacancy (neutral, and +2) or a proton at each O, or a hydride beside each metal atom, relaxed, undid that and relaxed again, and kept any form that was over 0.04 eV lower with no O–O or metal–metal bond. A wider search can still find lower ones. A sputtered or ALD film isn't made so, and its structure may differ.", "known_errors": "At 30 sites of ten such defects in three compositions, r²SCAN's search was repeated with up to twice the starts and other random shakes. Of their 55 forms, 51 kept their energy within 0.05 eV. The other four differed by 0.3 to 0.5 eV (20 to 35% of r²SCAN's mean gap), two each way, so a search can miss a lower form. The two that fell were among the five traps beside F or Cl, so the level (+1/−1) may well be too high, there by 0.15 eV. In cells four times as large, relaxed again in r²SCAN at the lower cutoff and with no new search, 55 formation energies moved by 0.13 eV, and 39 levels by 0.12 (root mean squares; both about 9% of that gap). Those of charged added O, of two holes and of two trapped electrons moved by up to 0.5. At the same structures, 16 r²SCAN levels differed in VASP by 0.04 eV, and 47 formation energies by 0.08 (root mean squares; 3 and 6% of that gap). From each method's conduction edge, 27 two-electron levels of added O, and of N, F or Cl in an O's place, lay on average 0.60 eV higher in r²SCAN than in the RPA with G₀W₀'s edge, and 0.42 higher in HSE06 (20 and 14% of G₀W₀'s gap). DD-PBE0's and HISS's differed from the RPA's by 2 and 4% of it (root mean squares).", "lab_check": "No energy or level of this defect in an amorphous film was compared with a measurement, so those and their trends with composition are unchecked. In crystals, the enthalpies of making ZnF₂ and GaF₃ from their metals' oxides and F₂, with O₂ given off, were compared with measured ones, at 298 K and with r²SCAN's harmonic modes. HSE06's were 2.5% off (0.05 eV for each F; a root mean square), within our bar of 0.2 eV, r²SCAN's and DD-PBE0's 3%, and HISS's 6%. In crystalline In₂O₃ and ZnO, r²SCAN's search found no form that traps further electrons. That agrees with measured films of In₂O₃ and (Mg,Zn)O, in which F is a shallow donor, though most of their F gives no carrier. HSE06's gap of amorphous InGaZnO₄ is 21% under measured ones, and DD-PBE0's and HISS's are 8 to 9% over.", "cell": {"atoms": "In24 Ga24 Zn24 O96", "side_Å": 12.93, "film's_density_g/cm³": 5.84}, "site": "cell 2, site 136 (GaZn2), an O that was chosen at random, apart from its cell's others", "that_O_in_the_perfect_film": {"its_metals_(and_how_many_O_each_has)": "Ga at 1.83 Å (4 O), Zn at 1.93 Å (4 O), Zn at 1.96 Å (4 O)", "Bader_charge_e": -1.29, "electron's_potential_energy_over_the_mean_at_O_eV": 0.13, "atoms_within_3.5_Å_of_it_xyz": "O 0.00 0.00 0.00; Ga 0.55 -0.22 -1.73; Zn 0.73 -1.44 1.06; Zn -1.72 0.61 0.72; O 1.42 -1.90 -1.74; O -0.40 -2.96 0.06; O 1.98 0.83 -2.27; O -0.70 -0.39 -3.04; O -3.03 -0.86 -0.35; O 0.61 2.61 1.87; O -1.88 0.91 2.60; O 0.61 -1.49 2.95; Zn -2.15 -2.43 -1.00; O -2.95 1.82 -0.26; O 2.73 -1.93 1.01"}, "cell's_gap_eV": {"r²SCAN": 1.43, "HSE06": 2.58, "DD-PBE0": 3.53, "HISS": 3.49, "HSE06, relaxed": 2.64}, "calculated_static_permittivity_in_the_correction": 13.1, "charges": [{"charge": "+1", "starting_structures": "22, of which 1 went to another place or bonding", "it_is": "a fluoride ion", "its_anions": [{"atom": "F", "its_metals_(and_how_many_O_each_has)": "Zn at 1.93 Å (4 O), Zn at 2.06 Å (3 O)", "Bader_charge_e": -0.78}], "from_the_chosen_site_Å": 1.43, "film's_change": {"furthest_move": "Zn by 1.92 Å", "move_over_0.5_Å": "5 Zn, 2 Ga and 7 O", "bonds_broken": "1 Ga–O and 3 Zn–O", "bonds_made": "3 Ga–O and 6 Zn–O"}, "atoms_within_3.5_Å_xyz": "F 0.00 0.00 0.00; Zn -0.10 -1.91 0.23; Zn 1.39 1.05 -1.10; Ga 1.01 1.69 1.92; O 1.93 0.08 2.11; O -0.69 2.40 1.62; O 0.46 -2.34 -1.85; O 1.98 2.28 0.25; O 1.02 0.43 -2.83; O 1.99 -2.34 0.41; O 3.17 -0.05 -0.74; Ga 3.01 -0.83 0.94; O -0.01 -2.49 2.23; Ga 0.31 -1.18 -3.26", "its_own_atoms'_wavenumbers_cm⁻¹": [393, 237, 166], "formation_energy_eV": {"r²SCAN": -1.68, "HSE06": -1.37, "DD-PBE0": -1.02, "HISS": -1.06, "HSE06, relaxed": -1.34}, "of_which_the_images'_correction_in_r²SCAN_eV": 0.07, "to_add_for_a_free_energy_eV": {"against": "1 bar of F₂ and 0.2 bar of O₂"}}, {"charge": "−1", "starting_structures": "38, of which 19 shared their charge with a band, or had no bond to hold it", "it_is": "a fluoride ion, with two electrons trapped near it", "its_anions": [{"atom": "F", "its_metals_(and_how_many_O_each_has)": "Ga at 2.02 Å (4 O), Zn at 2.08 Å (3 O), Zn at 2.13 Å (4 O)", "Bader_charge_e": -0.81}], "trapped_electrons": {"of_the_highest_filled_level": "Ga with 3 O has 23% (and gains 0.70 e), In with 4 O has 16% (and gains 0.51 e)", "closest_of_those_metals": "Ga–In at 2.64 Å, against 3.44 in the perfect film"}, "from_the_chosen_site_Å": 2.18, "film's_change": {"furthest_move": "O by 2.65 Å", "move_over_0.5_Å": "2 O, 1 Zn and 1 In", "bonds_broken": "2 In–O, 1 Ga–O and 3 Zn–O", "bonds_made": "1 Ga–O and 4 Zn–O"}, "atoms_within_3.5_Å_xyz": "F 0.00 0.00 0.00; Ga 0.48 1.40 1.38; Zn -0.98 -1.78 0.43; Zn 0.99 0.97 -1.61; Ga 2.15 -1.14 0.64; O 1.51 -0.06 2.05; O 1.61 2.04 -0.11; O -2.29 -1.00 -0.74; O -1.28 1.99 1.27; O 0.90 -2.52 0.51; O 2.50 -0.44 -1.08; O -0.13 0.14 -2.93; Ga -1.51 -0.99 -2.41; O -1.23 -1.99 2.31; Zn 0.12 -0.91 3.26; O -0.56 -2.60 -2.26", "its_own_atoms'_wavenumbers_cm⁻¹": [397, 300, 240], "trapped_electrons'_Kohn–Sham_level_from_the_conduction_edge_eV": {"r²SCAN": -0.96, "HSE06": -1.65, "DD-PBE0": -2.52, "HISS": -2.26, "HSE06, relaxed": -1.67}, "formation_energy_eV": {"r²SCAN": 0.74, "HSE06": 0.64, "DD-PBE0": 0.25, "HISS": 0.47, "HSE06, relaxed": 0.62}, "of_which_the_images'_correction_in_r²SCAN_eV": 0.08, "to_add_for_a_free_energy_eV": {"against": "1 bar of F₂ and 0.2 bar of O₂", "100 °C": -0.05}}], "between_the_charges'_forms_in_r²SCAN_Å": {"+1 and −1": 0.8}, "levels_from_the_conduction_edge_eV": {"(+1/−1)": {"r²SCAN": 1.21, "HSE06": 1.01, "DD-PBE0": 0.63, "HISS": 0.77, "HSE06, relaxed": 0.98}}, "stablest_of_these_charges_at_the_conduction_edge,_before_any_hop": {"r²SCAN": "+1", "HSE06": "+1", "DD-PBE0": "+1", "HISS": "+1", "HSE06, relaxed": "+1"}, "those_methods_agree_on_it": true, "formation_energy_of_this_site's_bare_vacancy,_before_any_settling_elsewhere,_by_charge_eV": {"+2": {"r²SCAN": 2.44, "HSE06": 2.8, "DD-PBE0": 3.6, "HISS": 3.8, "HSE06, relaxed": 2.88}, "0": {"r²SCAN": 3.41, "HSE06": 3.41, "DD-PBE0": 3.42, "HISS": 3.7, "HSE06, relaxed": 3.39}}, "energy_of_filling_it_from_½F₂,_with_electrons_at_the_conduction_edge_eV": {"from charge 0 to +1": {"r²SCAN": -5.09, "HSE06": -4.78, "DD-PBE0": -4.44, "HISS": -4.76, "HSE06, relaxed": -4.73}, "from charge +2 to +1": {"r²SCAN": -4.12, "HSE06": -4.17, "DD-PBE0": -4.62, "HISS": -4.86, "HSE06, relaxed": -4.22}}, "if_it_parts_into_that_vacancy_and_a_distant_ion": {"added_ions_compared_in_this_cell": 4, "formation_energy_of_the_lowest_at_−1_eV": {"r²SCAN": -3.25, "HSE06": -3.26, "DD-PBE0": -3.72, "HISS": -3.92, "HSE06, relaxed": -3.28}, "its_sum_with_the_neutral_vacancy's_eV": {"r²SCAN": 0.16, "HSE06": 0.15, "DD-PBE0": -0.29, "HISS": -0.22, "HSE06, relaxed": 0.11}, "that_sum_over_the_searched_form_at_−1_eV": {"r²SCAN": -0.58, "HSE06": -0.49, "DD-PBE0": -0.54, "HISS": -0.69, "HSE06, relaxed": -0.51}, "level_(+1/−1)_with_that_sum,_from_the_conduction_edge_eV": {"r²SCAN": 0.92, "HSE06": 0.76, "DD-PBE0": 0.36, "HISS": 0.42, "HSE06, relaxed": 0.73}, "note": "The bare vacancy is shallow in r²SCAN, so the band may take its electrons."}, "notes": ["At charge +1, this is the form into which it settled while its hops were searched, 0.61 eV under the first search's lowest in r²SCAN. ", "At charge −1 the ion lies 2.2 Å from its site, so that form may be better seen as an added ion near a neutral vacancy.", "At charge +1, the film doesn't go back once the defect is undone, but in r²SCAN stays 0.12 eV over where it began.", "In r²SCAN, HSE06, DD-PBE0, HISS and relaxed HSE06 it's a shallow donor here, unless the ion can leave its site behind, and this form at −1 is at most metastable."], "note_on_the_runs": "A run of rough relaxations has up to four, with the time of all and the steps of the longest.", "run_times": ["rough r²SCAN relaxations of a search, in our DFT code, 35 runs (168 atoms): 65 to 3,073 s each on 4 vCPUs (AMD EPYC, Intel Xeon).", "relaxations with a learned potential, and not DFT (168 atoms): 6 s on one shared H100.", "r²SCAN relaxation and single point, in our DFT code, 6 runs (168 atoms): 145 to 576 s each on 8 vCPUs (AMD EPYC, Intel Xeon).", "single points in HSE06, DD-PBE0, HISS, with the search for lower states, in our DFT code, 4 runs (168 atoms): 43 to 62 s each on one H100.", "HSE06 relaxation and single point, in our DFT code, 3 runs (168 atoms): 24 to 36 s each on one H100.", "r²SCAN force constants by finite differences, in our DFT code, 4 runs (168 atoms): 201 to 626 s each on 8 vCPUs (AMD EPYC, Intel Xeon).", "the molecule F₂ in each method, with its modes, in our DFT code (2 atoms): 120 s on 8 vCPUs (AMD EPYC).", "the molecule O₂ in each method, in our DFT code (2 atoms): 231 s on 8 vCPUs (AMD EPYC).", "HSE06 relaxation and single point, in our DFT code (168 atoms): 28 s on one H200.", "single points in r²SCAN, HSE06, DD-PBE0, HISS, with the search for lower states, in our DFT code (168 atoms): 114 s on one H200.", "single points in HSE06, with the search for lower states, in our DFT code (168 atoms): 34 s on one H200."]}